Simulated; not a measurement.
{"formula": "K4Er(P3O9)2Cl·3H2O", "space_group": "P6_3/m", "property": "band gap under pressure", "method": {"name": "r²SCAN, from cells of slightly less and more volume with the shape and atoms relaxed, at 0 K", "program": "our DFT code", "known_error": "In our tests of r²SCAN on nine mostly stiff crystals without moments, the gap's dE/d ln V was on average 1.0 eV from the measured one and its dE/dP 7 meV per GPa, though a soft crystal's error per GPa can be many times that; none of those tests used our PAW files with 4f in the core."}, "notes": ["With 4f held in the core, the band edges are those of the other electrons, and the real crystal may have a 4f level between them.", "The remaining notes are on the crystal's structure and ground state.", "Er is calculated as trivalent, with its 4f electrons held in the core, so their moment and levels are left out. Its PAW file is pslibrary's, regenerated with an added f projector that was set by agreement with VASP.", "The gap in r²SCAN is usually too narrow, but the 4f levels that are left out, above all Pr's and Tb's, can really lie inside a wide gap, and make the real one narrower still."], "caution": "Some of these results are doubtful; see the notes after them.", "structure": {"cell": {"a": 9.869, "c": 12.129}, "sites": [["K", "2b", 0, 0, 0], ["K", "6h", 0.3273, 0.0506, 0.25], ["Er", "2c", "1/3", "2/3", 0.25], ["H", "12i", 0.0233, 0.6343, 0.1857], ["P", "12i", 0.197, 0.481, 0.5086], ["O", "6h", 0.0554, 0.5978, 0.25], ["O", "12i", 0.0954, 0.3406, 0.5748], ["O", "12i", 0.1713, 0.6237, 0.5493], ["O", "12i", 0.1922, 0.4771, 0.1145], ["Cl", "2a", 0, 0, 0.25]], "relaxed_in": "r²SCAN", "starting_structure": "a calculated one from the Materials Project"}, "values": {"gap_slope_with_pressure_meV_per_GPa": -2.0, "gap_slope_with_log_volume_eV": 0.05, "least_direct_gap_slope_with_log_volume_eV": 0.04, "hydrostatic_bulk_modulus_GPa": 23.4}, "ground_state": {"method": "r²SCAN", "program": "our DFT code", "energy_above_hull_meV_per_atom": 23, "band_gap_eV": 5.6, "magnetic_order_without_4f_moments": "none"}, "notes_on_the_results": {"notes": ["With 2% less and more volume (steps of 0.02 in ln V), and the shape and atoms relaxed, the pressure changes by +0.50 and −0.44 GPa, which is a bulk modulus of 23.4 GPa. Each 1% of volume changes a by 0.51% and c by −0.03%.", "The r²SCAN gap changes by −1 meV when squeezed and by +1 meV when stretched, so dE/d ln V is 0.05 eV and dE/dP is −2.0 meV per GPa.", "The gap stays direct, so the least direct gap has nearly the same slope.", "A slope of under 1 eV in the volume is within the method's error, so even its sign is unsure."]}, "run_times": {"this_property": ["Our DFT code, r²SCAN relaxation in a fixed cell, 5 runs (78 atoms, 48 k-points): from 39 s (8 steps) to 1.8 min (5 steps) on 16 vCPUs, summing to 6.0 min.", "Our DFT code, r²SCAN single point with band energies, 3 runs (78 atoms, 18 k-points, bands at 30 k-points): 51 to 58 s each on 16 vCPUs (Intel Xeon), summing to 2.7 min.", "Together these used 2.3 vCPU-hours."]}}